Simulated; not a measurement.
{"material": "Fm-3m Co₂MnGe(100) on C2/m Ni₃Sn₄(001)", "family": "joints between two conductors", "design": {"substrate": "Ni3Sn4", "film": "Co2MnGe", "fit": 1}, "method": "One abrupt interface between two stoichiometric slabs in vacuum, at 0 K, with the film strained to the substrate. Indices are on the axes of each space group's standard setting. Each crystal was relaxed beforehand in r²SCAN+rVV10 in VASP. The learned potential PET-MAD ranked its faces and endings, and with D3 chose the arrangement, and but for magnetic metals and some other magnets set the film's thinning and inner displacements and each slab's far face, which DFT holds as they are. r²SCAN+rVV10 in our DFT code (PAW, 480 eV, dipole correction) relaxed up to 6 Å on each side of the interface, and the same atoms of each slab alone, for up to three pairs of endings. The values are those of the pair with the highest work of separation less the cost of its two cuts, which is the potential's less what the bare slabs gain in DFT.", "check_against_measurements": {"summary": "The works were compared with published values for 30 pairs. The 6 pairs of solid elements, whose values rest on estimated surface energies, were 0.27 J/m² off (root mean square), but the 24 of a metal on a carbide, nitride or boride, mostly measured as liquid drops and then raised by 28% (the median by which the solid metals' calculated surface energies exceed their liquids' measured surface tensions), were 1.3 J/m² too high on average, and their differences hardly beat predicting none (1.15 against 1.26 J/m²). The work functions of 41 faces, nearly all of elements, were 0.31 eV off, and 0.11 eV too low on average. Works between other compounds, and the distance, are unchecked. About a fifth of the library was added after this comparison: most of its magnets, ordered alloys and semimetals, every crystal of over 24 atoms, and those with Pr, Nd or a noble gas.", "properties": {"work of separation": {"bar": "missed, with an error in a change of 1.18 J/m², against a bar of 0.45 and 1.44 for predicting no change", "least_change_taken_as_resolved": "1.45 J/m²"}, "contact potential": {"bar": "missed, with an error in a change of 0.41 eV, against a bar of 0.30 and 0.82 for predicting no change", "least_change_taken_as_resolved": "0.45 eV"}}}, "warnings": ["r²SCAN often makes a magnetic metal's moments too large, as it may Co₂MnGe's.", "Nothing tests how far the two crystals would react in time, or whether this interface could be grown. Other faces, endings or oxygen contents can give very different values."], "substrate": {"formula": "Ni3Sn4", "space_group": "C2/m", "lattice_lengths_A": [12.135, 4.041, 5.201], "face": "(001)", "cells_in_the_ending": 1, "outer_planes_before_relaxing": "NiSn, Sn at 0.7 Å, Ni at 1.7 Å, Sn at 2.6 Å", "on_the_relaxed_bare_face": "each element's outermost atom lies at a depth of 0.0 Å for Sn and 0.1 Å for Ni", "bare_work_function_eV": 4.42}, "film": {"formula": "Co2MnGe", "space_group": "Fm-3m", "lattice_lengths_A": [5.669, 5.669, 5.669], "face": "(100)", "cells_in_the_ending": 1, "outer_planes_before_relaxing": "Co₂, MnGe at 1.4 Å, Co₂ at 2.8 Å", "on_the_relaxed_bare_face": "each element's outermost atom lies at a depth of 0.0 Å for Co, 1.5 Å for Ge and 1.5 Å for Mn", "note": "The lattice lengths are the unstrained crystal's, and the bare levels the strained film's.", "bare_work_function_eV": 4.29}, "fit": "3 cells of Co₂MnGe(100) on 2 of Ni₃Sn₄(001), with [011] along [010], in 49.0 Å² and 102 atoms; the film is strained by +0.9% and +0.8% in the plane and −0.9% along its normal", "values": {"work_of_separation_J_per_m2": 3.91, "shortest_distance_across_A": 2.45, "contact_potential_eV": -0.13}, "standard_errors": {}, "definitions": {"work_of_separation_J_per_m2": "The energy to part the interface into two relaxed slabs, with the film still strained.", "shortest_distance_across_A": "The shortest distance between an atom of the substrate and one of the film.", "contact_potential_eV": "The film's work function less the substrate's, on the bare faces that join."}, "search": ["the learned potential PET-MAD, with D3's dispersion, relaxed 32 placings of 2 pairs of endings, and has a work of separation of 3.81 J/m² for this one", "Ni₃Sn₄ ends, before relaxing and in one cell of its face, in NiSn, Sn at 0.7 Å, Ni at 1.7 Å, Sn at 2.6 Å", "Co₂MnGe ends, before relaxing and in one cell of its face, in Co₂, MnGe at 1.4 Å, Co₂ at 2.8 Å", "the potential has no spin, and was given Ni in place of Co and Cr in place of Mn", "in the search, magnetic Co₂MnGe kept its bulk's structure throughout"], "other_endings": ["in the same DFT with Co₂MnGe ending in MnGe, Co₂ at 1.4 Å, MnGe at 2.8 Å, which ranks 1.95 J/m² behind: contact potential −0.60 eV and work of separation 2.01 J/m², with a bare work function of 3.82 eV for Co₂MnGe and Mn–Ni nearest across (its joined cell's furthest atom, of Mn, moved 0.23 Å)"], "bonding": "shortest distance across 2.45 Å (Co–Ni, the film's atom first); contacts within 1.17 times their covalent radii and 0.7 Å of both atoms' shortest: Co–Ni 16.3 per nm² at 2.45–2.57 Å, Co–Sn 32.6 per nm² at 2.50–3.01 Å, Mn–Ni 2.0 per nm² at 2.86 Å, Mn–Sn 4.1 per nm² at 2.95–3.22 Å", "magnetism": ["bulk Co₂MnGe is ferromagnetic, with 1.0 µB on Co and 3.2 µB on Mn and 5.0 µB for each formula unit, which came lowest from 10 collinear starts in VASP's r²SCAN before it was relaxed, by 159 meV for each magnetic atom; longer and non-collinear orders weren't tried, and the real crystal's may differ", "in our DFT code's spheres, which differ from VASP's, its magnetic atoms nearest the interface have 0.9 to 1.2 µB on Co, against 1.9 µB on Co at the bare face; inside the slab they have 3.2 µB on Mn and 1.0 µB on Co", "with spins started as in the bulk, the joined cell has 80.3 µB, and its parts 86.2"], "moments_of_the_structures_atoms_bohr_magnetons": [-0.01, -0.0, -0.0, -0.0, -0.0, -0.0, 0.0, -0.0, 0.0, 0.0, 0.01, 0.0, -0.0, 0.02, -0.0, 0.0, 0.0, 0.03, -0.01, -0.02, 0.29, -0.01, 0.0, -0.0, -0.0, -0.0, 0.0, 0.01, -0.0, 0.0, 0.0, 0.01, 0.0, -0.0, 0.01, 0.02, 0.0, 0.0, 0.03, -0.01, -0.02, 0.16, 3.81, -0.04, 1.25, 1.24, 3.17, -0.04, 1.08, 1.08, 3.16, -0.05, 1.04, 1.03, 3.19, -0.04, 1.08, 0.99, 3.15, -0.05, 1.05, 1.21, 3.8, -0.04, 1.25, 1.25, 3.17, -0.05, 1.08, 1.08, 3.16, -0.05, 1.04, 1.05, 3.19, -0.04, 1.03, 1.05, 3.12, -0.05, 1.22, 0.87, 3.8, -0.04, 1.24, 1.24, 3.16, -0.05, 1.08, 1.09, 3.15, -0.05, 1.03, 1.04, 3.18, -0.04, 1.03, 1.08, 3.11, -0.05, 1.1, 1.17], "structure": {"cell_A": [[4.041, 0.0, 0.0], [0.0, 12.135, 0.0], [0.0, 0.0, 40.32]], "symbols": "Ni Sn Sn Ni Sn Sn Ni Ni Sn Sn Ni Sn Sn Ni Ni Sn Sn Ni Sn Sn Ni Ni Sn Sn Ni Sn Sn Ni Ni Sn Sn Ni Sn Sn Ni Ni Sn Sn Ni Sn Sn Ni Mn Ge Co Co Mn Ge Co Co Mn Ge Co Co Mn Ge Co Co Mn Ge Co Co Mn Ge Co Co Mn Ge Co Co Mn Ge Co Co Mn Ge Co Co Mn Ge Co Co Mn Ge Co Co Mn Ge Co Co Mn Ge Co Co Mn Ge Co Co Mn Ge Co Co", "substrate_atoms": 42, "positions_from_the_learned_potential_A": [[4.04, 0.56, 6.62], [2.02, 2.15, 6.53], [4.04, 5.04, 6.99], [4.04, 2.74, 8.04], [0.0, 0.36, 9.07], [2.02, 3.19, 9.59], [0.0, 4.87, 9.76], [2.02, 5.28, 11.39], [2.02, 0.92, 11.5], [0.0, 3.71, 12.14], [0.0, 1.36, 13.08], [2.02, 5.09, 14.02], [2.02, 1.81, 14.65], [0.0, 3.52, 14.77], [2.02, 3.89, 16.44], [0.0, 5.58, 16.45], [4.04, 2.37, 17.14], [0.0, 12.12, 18.04], [2.02, 3.83, 19.23], [2.02, 0.28, 19.53], [0.01, 2.15, 19.65], [2.02, 6.63, 6.62], [4.04, 8.22, 6.53], [2.02, 11.11, 6.99], [2.02, 8.8, 8.04], [2.02, 6.43, 9.07], [4.04, 9.26, 9.59], [2.02, 10.94, 9.76], [4.04, 11.34, 11.39], [0.0, 6.98, 11.5], [2.02, 9.78, 12.14], [2.02, 7.43, 13.08], [0.0, 11.15, 14.02], [4.04, 7.88, 14.65], [2.02, 9.58, 14.77], [0.0, 9.97, 16.41], [2.02, 11.66, 16.49], [2.02, 8.43, 17.12], [2.02, 6.05, 17.99], [0.0, 9.82, 19.13], [0.0, 6.44, 19.43], [2.02, 8.2, 19.68], [2.03, 0.14, 33.79], [0.01, 2.16, 33.79], [2.03, 2.16, 32.38], [0.01, 0.14, 32.38], [0.01, 2.16, 30.98], [2.03, 0.14, 30.98], [0.01, 0.14, 29.58], [2.03, 2.16, 29.58], [2.03, 0.14, 28.17], [0.01, 2.16, 28.17], [2.03, 2.16, 26.77], [0.01, 0.14, 26.77], [0.01, 2.16, 25.36], [2.03, 0.14, 25.36], [0.01, 0.14, 23.96], [2.03, 2.16, 23.96], [2.03, 0.14, 22.56], [0.01, 2.16, 22.56], [2.03, 2.16, 21.15], [0.01, 0.14, 21.15], [2.03, 8.23, 33.79], [0.01, 10.25, 33.79], [2.03, 10.25, 32.38], [0.01, 8.23, 32.38], [0.01, 10.25, 30.98], [2.03, 8.23, 30.98], [0.01, 8.23, 29.58], [2.03, 10.25, 29.58], [2.03, 8.23, 28.17], [0.01, 10.25, 28.17], [2.03, 10.25, 26.77], [0.01, 8.23, 26.77], [0.01, 10.25, 25.36], [2.03, 8.23, 25.36], [0.01, 8.23, 23.96], [2.03, 10.25, 23.96], [2.03, 8.23, 22.56], [0.01, 10.25, 22.56], [2.03, 10.25, 21.15], [0.01, 8.23, 21.15], [2.03, 4.19, 33.79], [0.01, 6.21, 33.79], [2.03, 6.21, 32.38], [0.01, 4.19, 32.38], [0.01, 6.21, 30.98], [2.03, 4.19, 30.98], [0.01, 4.19, 29.58], [2.03, 6.21, 29.58], [2.03, 4.19, 28.17], [0.01, 6.21, 28.17], [2.03, 6.21, 26.77], [0.01, 4.19, 26.77], [0.01, 6.21, 25.36], [2.03, 4.19, 25.36], [0.01, 4.19, 23.96], [2.03, 6.21, 23.96], [2.03, 4.19, 22.56], [0.01, 6.21, 22.56], [2.03, 6.21, 21.15], [0.01, 4.19, 21.15]], "relaxed_positions_A": [[4.04, 0.56, 6.62], [2.02, 2.15, 6.53], [4.04, 5.04, 6.99], [4.04, 2.74, 8.04], [0.0, 0.36, 9.07], [2.02, 3.19, 9.59], [0.0, 4.87, 9.76], [2.02, 5.28, 11.39], [2.02, 0.92, 11.5], [0.0, 3.71, 12.14], [0.0, 1.36, 13.08], [2.02, 5.09, 14.02], [2.02, 1.81, 14.65], [0.0, 3.52, 14.77], [2.02, 3.93, 16.46], [0.0, 5.59, 16.46], [4.04, 2.39, 17.14], [0.0, 12.13, 18.05], [2.02, 3.83, 19.31], [2.02, 0.27, 19.56], [0.0, 2.09, 19.64], [2.02, 6.63, 6.62], [4.04, 8.22, 6.53], [2.02, 11.11, 6.99], [2.02, 8.8, 8.04], [2.02, 6.43, 9.07], [4.04, 9.26, 9.59], [2.02, 10.94, 9.76], [4.04, 11.34, 11.39], [0.0, 6.98, 11.5], [2.02, 9.78, 12.14], [2.02, 7.43, 13.08], [0.0, 11.15, 14.02], [4.04, 7.88, 14.65], [2.02, 9.58, 14.77], [0.0, 10.0, 16.44], [2.02, 11.68, 16.49], [2.02, 8.45, 17.12], [2.02, 6.05, 18.01], [0.0, 9.84, 19.21], [0.0, 6.39, 19.49], [2.02, 8.16, 19.63], [2.02, 0.07, 33.75], [0.0, 2.1, 33.75], [2.02, 2.1, 32.35], [0.0, 0.07, 32.35], [0.0, 2.1, 30.95], [2.02, 0.07, 30.95], [0.0, 0.07, 29.54], [2.02, 2.1, 29.54], [2.02, 0.07, 28.14], [0.0, 2.1, 28.14], [2.02, 2.1, 26.73], [0.0, 0.07, 26.73], [0.0, 2.1, 25.32], [2.02, 0.07, 25.33], [0.0, 0.07, 23.92], [2.02, 2.09, 23.92], [2.02, 0.04, 22.5], [0.0, 2.08, 22.52], [2.02, 2.14, 21.22], [0.0, 0.05, 21.1], [2.02, 8.16, 33.75], [0.0, 10.19, 33.75], [2.02, 10.19, 32.35], [0.0, 8.16, 32.35], [0.0, 10.19, 30.95], [2.02, 8.16, 30.95], [0.0, 8.16, 29.54], [2.02, 10.19, 29.54], [2.02, 8.16, 28.14], [0.0, 10.19, 28.14], [2.02, 10.19, 26.73], [0.0, 8.16, 26.73], [0.0, 10.18, 25.33], [2.02, 8.16, 25.32], [0.0, 8.16, 23.92], [2.02, 10.18, 23.92], [2.02, 8.15, 22.49], [0.0, 10.21, 22.54], [2.02, 10.14, 21.07], [0.0, 8.21, 21.21], [2.02, 4.12, 33.75], [0.0, 6.14, 33.75], [2.02, 6.14, 32.35], [0.0, 4.12, 32.35], [0.0, 6.14, 30.95], [2.02, 4.12, 30.95], [0.0, 4.12, 29.54], [2.02, 6.14, 29.54], [2.02, 4.12, 28.14], [0.0, 6.14, 28.14], [2.02, 6.14, 26.73], [0.0, 4.12, 26.73], [0.0, 6.14, 25.33], [2.02, 4.12, 25.32], [0.0, 4.12, 23.92], [2.02, 6.14, 23.92], [2.02, 4.14, 22.51], [0.0, 6.13, 22.54], [2.02, 6.1, 21.07], [0.0, 4.09, 21.08]], "largest_force_eV_per_A": 0.036}, "run_times": ["structure search with the learned potential PET-MAD and D3 (102 atoms): 158 s on 16 vCPUs (AMD EPYC).", "r²SCAN+rVV10 relaxation of a slab in our DFT code, 5 runs (42 to 102 atoms): 93 to 2,555 s each on 16 vCPUs (Intel Xeon).", "r²SCAN+rVV10 single point of a slab in our DFT code, 2 runs (102 atoms): 578 to 648 s each on 60 vCPUs (Intel Xeon).", "r²SCAN+rVV10 single point of a slab in our DFT code, 3 runs (42 to 60 atoms): 90 to 327 s each on 16 vCPUs (Intel Xeon)."]}